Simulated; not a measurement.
{"property": "how strain changes a hop's barrier", "host": "3C-SiC", "formula": "SiC", "defect": "Sb on a site of Si paired with a vacancy of Si", "symbol": "Sb_Si–v_Si", "method": "Plane-wave PAW DFT, in a supercell of 256 sites with one k-point away from Γ, Gaussian smearing of 0.01 eV and no symmetry, at 0 K and without vibrations, dispersion or spin–orbit coupling. The starts are the lowest form and the highest saddle of the lowest path for long-range travel that a search with elastic bands had found in r²SCAN, without strain and with an older build. That path keeps the vacancy within 4.4 Å of the guest. r²SCAN relaxed the atoms to 0.005 eV/Å without strain, and to 0.01 at each strain of the series. The saddle, to twice those forces, came from a minimum-mode search that tested its curvature and order once but not its ends, and was mostly followed by relaxations across that mode and our own Newton steps along it. HSE06 and PBEsol each moved the atoms again, without strain. Each method has its own lattice and elastic constants, and its cutoff's middle is 450 eV in r²SCAN, 390 eV in HSE06 and 390 eV in PBEsol. Each relaxed cell was searched for lower electronic states, with an open shell's net spin held. A strained one starts from the unstrained structure and magnetic order, so another form may come lower under strain. Dipoles come from the stress less the perfect supercell's, averaged over the defect's own symmetry. Charged formation energies have Kumagai and Oba's correction, with r²SCAN's static permittivity and its slope in the strain. Their dipoles take the band edge's own slope, in place of the program's estimated offset. A barrier is a plain difference of energies.", "known_error": "This kind missed its check against measurements. The main methods missed five measured migration volumes, all small, by 93% of their mean size on average. Only one was in a host with a gap, germanium, where r²SCAN has the right sign but over twice the size. No saddle's anisotropy was checked. A migration volume can depend on the supercell's size, mostly in oxides and Ge. In r²SCAN a larger supercell changed 13 of 77 migration volumes by over 10% and 0.5 Å³, with a median of 19% among those. Ten of them were among the 32 in oxides, and two among the five in Ge.", "definitions": "Strain and stress are positive in tension. The conventional cell's a lies along x and its b in the plane of x and y, and tensors are listed as xx, yy, zz, yz, xz and xy. The elastic dipole is minus the formation energy's slope in the strain, with the atoms' chemical potentials fixed. The relaxation volume is that energy's slope in the pressure, where 1 Å³ is 6.24 meV/GPa. It's the crystal's change of volume at a fixed number of sites. An atom's listed neighbours are only its nearest, and may leave out bonds that are over about a tenth longer. So these volumes and the series leave out the new site that a vacancy's atom may take elsewhere, which its formation volume and enthalpy would include. A charged defect's values depend on where its electrons go, and have the Fermi level tied to the valence band's top unless they name the conduction band. Where a strain splits either edge, dipoles and slopes take its mean. The barrier is the saddle's energy over the lowest form's, which needn't lie beside it, and leaves out the defect's formation. The migration dipole is the saddle's less the mean over the lowest form's orientations, and a positive migration volume means that pressure raises the barrier. Under biaxial strain the crystal is a film on the named plane with a free face, and under uniaxial stress a bar along the named direction with free sides, both by linear elasticity. Slopes are for the printed orientation under each equivalent plane or direction. The series takes at each sign the one that lowers the energy most, as if the defect could turn, and does so for the form and the saddle separately, so it gives the easiest copy of this hop, which needn't be enough for long-range travel. The barrier's slopes hold only while a strain splits the lowest form's orientations by less than kT.", "notes": ["This charge needn't be the stable one at a given Fermi level."], "host_crystal": {"space_group": "F-43m", "a_b_c_Å": {"r²SCAN": [4.357, 4.357, 4.357], "HSE06": [4.349, 4.349, 4.349], "PBEsol": [4.356, 4.356, 4.356]}, "volume_per_atom_Å3": {"r²SCAN": 10.34, "HSE06": 10.28, "PBEsol": 10.33}, "bulk_modulus_GPa": {"r²SCAN": 226, "HSE06": 232, "PBEsol": 221}, "elastic_constants_in_r²SCAN_GPa": {"C11": 413, "C12": 133, "C44": 260}, "band_gap_eV": {"r²SCAN": 1.72, "HSE06": 2.22, "PBEsol": 1.24}, "gap_under_pressure_meV_per_GPa": {"r²SCAN": -2.8, "HSE06": -2.6, "PBEsol": -4.0}}, "lowest_form": {"charge": 1, "net_spin_μB": 2, "structure_in_r²SCAN": {"point_group_within_0.04_Å": "m", "in_words": "One Sb has 3 C at 2.13 to 2.18 Å, and lies 0.47 Å from a site of Si, which in the perfect crystal has 4 neighbours at a mean 1.89 Å. One C has 3 C at 1.58 to 1.59 Å, and lies 0.45 Å from a site of Si, which in the perfect crystal has 4 neighbours at a mean 1.89 Å. A site of C, which in the perfect crystal has 4 neighbours at a mean 1.89 Å, is empty, with 1 Sb at 1.43 Å, 2 Si at 2.05 Å and 1 C at 2.33 Å from its middle. The largest moments, in μB, are 0.46 on C, 0.18 on Si, 0.18 on Si and 0.14 on Sb.", "nearest_atoms_Å": ["Sb -1.02 -1.02 -0.06", "C 1.18 1.18 -0.65", "C 1.93 1.93 0.53", "C 1.94 0.00 -1.39", "C 0.00 1.94 -1.39", "Si 0.99 -1.42 1.84", "Si -1.42 0.99 1.84", "C -2.39 -2.39 0.82", "C -0.07 -2.36 -1.49", "C -2.36 -0.07 -1.49"]}, "Bader_charges_and_volumes_in_r²SCAN": "Sb +1.12 e and 17.6 Å³; C -0.11 e and 9.0 Å³; the perfect host's C -2.89 e and 16.4 Å³; the perfect host's Si +2.89 e and 4.2 Å³", "elastic_dipole_eV": {"r²SCAN": [-0.9, -0.9, -4.2, -12.3, -12.3, -1.7], "HSE06": [-1.8, -1.8, -5.2, -12.4, -12.4, -1.5], "PBEsol": [-1.9, -1.9, -4.8, -11.3, -11.3, -0.9]}, "relaxation_volume_Å3": {"r²SCAN": -1.4, "HSE06": -2.0, "PBEsol": -2.1}, "relaxation_volume_with_the_Fermi_level_at_the_conduction_band_Å3": {"r²SCAN": -1.8, "HSE06": -2.4, "PBEsol": -2.7}}, "saddle": {"charge": 1, "net_spin_μB": 2, "structure_in_r²SCAN": {"point_group_within_0.04_Å": "1", "in_words": "One Sb has 4 C at 2.06 to 2.09 Å, and lies on a site of Si, which in the perfect crystal has 4 neighbours at a mean 1.89 Å. One Si lies between the sites, with 1 C at 1.80 Å and 2 C at 2.12 to 2.15 Å. A site of Si, which in the perfect crystal has 4 neighbours at a mean 1.89 Å, is empty, with 4 C at 1.92 to 2.09 Å from its middle. A site of Si, which in the perfect crystal has 4 neighbours at a mean 1.89 Å, is empty, with 4 C at 1.84 to 2.10 Å from its middle. The largest moments, in μB, are 0.54 on C, 0.54 on C, -0.49 on C and 0.18 on C.", "nearest_atoms_Å": ["Sb -2.40 -0.79 -0.12", "Si 0.82 0.28 0.36", "C 0.78 0.26 -1.43", "C -1.15 0.30 1.13", "C 0.70 -1.82 1.03", "C 2.87 0.35 1.03", "C 0.89 2.35 1.04", "C -1.28 -2.01 -1.34", "C -3.64 0.35 -1.31", "C 3.07 -2.03 -1.36", "C -3.63 -2.00 1.05", "C -1.50 2.54 -1.37"]}, "Bader_charges_and_volumes_in_r²SCAN": "Sb +1.76 e and 14.1 Å³; Si +2.56 e and 5.6 Å³", "elastic_dipole_eV": {"r²SCAN": [6.3, 6.8, 29.5, 0.5, 1.2, 3.3], "HSE06": [6.2, 6.4, 29.4, 0.5, 1.2, 3.2], "PBEsol": [1.9, 3.2, 27.4, -1.1, 2.4, 5.9]}, "relaxation_volume_Å3": {"r²SCAN": 10.0, "HSE06": 9.7, "PBEsol": 7.8}, "relaxation_volume_with_the_Fermi_level_at_the_conduction_band_Å3": {"r²SCAN": 9.6, "HSE06": 9.2, "PBEsol": 7.2}}, "hop": {"largest_moves_between_its_ends": "Si by (-2.2, 2.2, 0.0) Å", "barrier_eV": {"r²SCAN": 5.88, "HSE06": 6.48, "PBEsol": 6.41}, "migration_dipole_eV": {"r²SCAN": [8.2, 8.8, 31.4, 0.5, 1.2, 3.3], "HSE06": [9.2, 9.3, 32.4, 0.5, 1.2, 3.2], "PBEsol": [4.8, 6.1, 30.3, -1.1, 2.4, 5.9]}, "migration_volume_Å3": {"r²SCAN": 11.4, "HSE06": 11.7, "PBEsol": 9.9}, "slopes_of_the_barrier": {"meV_per_%_of_biaxial_strain": {"(0 0 1)": {"r²SCAN": 32, "HSE06": 33, "PBEsol": 105}, "(0 1 0)": {"r²SCAN": -340, "HSE06": -352, "PBEsol": -308}, "(1 0 0)": {"r²SCAN": -349, "HSE06": -355, "PBEsol": -330}}, "meV_per_%_of_strain_under_uniaxial_stress": {"[1 1 0]": {"r²SCAN": -14, "HSE06": -13, "PBEsol": 0}, "[1 -1 0]": {"r²SCAN": 48, "HSE06": 48, "PBEsol": 111}, "[1 0 -1]": {"r²SCAN": -169, "HSE06": -175, "PBEsol": -140}, "[0 1 1]": {"r²SCAN": -190, "HSE06": -193, "PBEsol": -165}, "[0 1 -1]": {"r²SCAN": -181, "HSE06": -183, "PBEsol": -185}, "[1 0 1]": {"r²SCAN": -192, "HSE06": -197, "PBEsol": -186}}}, "classical_rates_with_an_assumed_prefactor_of_1e13_per_s": {"at_400_°C": {"log10_of_hops_per_s": {"r²SCAN": -31.0, "HSE06": -35.5, "PBEsol": -35.0}, "factor_at_1_GPa_of_pressure": {"r²SCAN": 0.29, "HSE06": 0.28, "PBEsol": 0.34}, "range_of_the_methods_in_decades": 4.5}, "at_1000_°C": {"log10_of_hops_per_s": {"r²SCAN": -10.3, "HSE06": -12.6, "PBEsol": -12.4}, "factor_at_1_GPa_of_pressure": {"r²SCAN": 0.52, "HSE06": 0.51, "PBEsol": 0.57}, "range_of_the_methods_in_decades": 2.4}}}, "agreement_of_the_methods": "Each of the defect's volumes and slopes has 3 methods. Of the 14 that aren't close to zero, they differ on the sign of 1 (the uniaxial slope for the barrier on [1 1 0]), and their range is a median 21% of the largest size.", "series_in_r²SCAN": {"hydrostatic_pressure": {"volume_change_%": [-1.5, 0.0, 1.5], "pressure_GPa": [3.5, 0.0, -3.29], "lowest_form": {"mean_distance_from_Sb_to_its_3_nearest_C_Å": [2.152, 2.161, 2.171]}, "saddle": {"mean_distance_from_Sb_to_its_4_nearest_C_Å": [2.061, 2.07, 2.079], "mean_distance_from_an_empty_site_of_Si_to_its_neighbours_less_any_that_has_left_its_site_Å": [1.965, 1.984, 2.003]}, "barrier_eV": [6.119, 5.876, 5.634]}, "biaxial_strain_on_(0 0 1)_unless_another_is_named": {"strain_%": [-2.0, -1.0, 0.0, 1.0, 2.0], "stress_GPa": [-9.86, -4.76, 0.0, 4.44, 8.59], "volume_change_per_unit_strain": 1.35, "lowest_form": {"plane": ["(0 1 0)", "(0 1 0)", null, "(0 0 1)", "(0 0 1)"], "mean_distance_from_Sb_to_its_3_nearest_C_Å": [2.141, 2.151, 2.161, 2.167, 2.174]}, "saddle": {"plane": ["(0 0 1)", "(0 0 1)", null, "(1 0 0)", "(1 0 0)"], "mean_distance_from_Sb_to_its_4_nearest_C_Å": [2.054, 2.062, 2.07, 2.079, 2.089], "mean_distance_from_an_empty_site_of_Si_to_its_neighbours_less_any_that_has_left_its_site_Å": [1.947, 1.965, 1.984, 2.002, 2.019]}, "barrier_eV": [5.795, 5.849, 5.876, 5.55, 5.2]}, "uniaxial_stress_along_[1 1 0]_unless_another_is_named": {"strain_%": [-1.0, 0.0, 1.0], "stress_GPa": [-5.02, 0.0, 4.75], "volume_change_per_unit_strain": 0.72, "lowest_form": {"direction": ["[0 1 1]", null, "[1 0 -1]"], "mean_distance_from_Sb_to_its_3_nearest_C_Å": [2.157, 2.161, 2.168]}, "saddle": {"direction": ["[1 -1 0]", null, "[1 0 1]"], "mean_distance_from_Sb_to_its_4_nearest_C_Å": [2.066, 2.07, 2.075], "mean_distance_from_an_empty_site_of_Si_to_its_neighbours_less_any_that_has_left_its_site_Å": [1.972, 1.984, 1.993]}, "barrier_eV": [5.948, 5.876, 5.788]}}, "run_times": ["r²SCAN relaxation and search for lower states of the perfect supercell, in the DFT code (256 atoms): 128 s on 8 vCPUs (AMD EPYC).", "r²SCAN relaxation and search for lower states, in the DFT code (255 atoms): 752 s on 8 vCPUs (AMD EPYC 9755).", "r²SCAN relaxations and searches for lower states under strain of the perfect supercell, in the DFT code, 8 runs (256 atoms): 194 to 572 s each on 8 vCPUs (AMD EPYC).", "r²SCAN relaxations and searches for lower states under strain, in the DFT code (255 atoms): 1,597 s on 8 vCPUs (AMD EPYC).", "r²SCAN saddle search and search for lower states, in the DFT code (255 atoms): 2,622 s on 8 vCPUs (AMD EPYC 9755).", "r²SCAN saddle searches and searches for lower states under strain, in the DFT code (255 atoms): 3,760 s on 8 vCPUs (AMD EPYC).", "HSE06 relaxation and search for lower states of the perfect supercell, in the DFT code (256 atoms): 32 s on one H200.", "HSE06 relaxation and search for lower states, in the DFT code (255 atoms): 27 s on one H100.", "HSE06 saddle search and search for lower states, in the DFT code (255 atoms): 185 s on one H100.", "PBEsol relaxation and search for lower states of the perfect supercell, in the DFT code (256 atoms): 73 s on 8 vCPUs (AMD EPYC).", "PBEsol relaxation and search for lower states, in the DFT code (255 atoms): 223 s on 8 vCPUs (AMD EPYC 9755).", "PBEsol saddle search and search for lower states, in the DFT code (255 atoms): 3,741 s on 8 vCPUs (Intel Xeon)."]}